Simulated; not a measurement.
{"material": "Cd(0001) on La₂SiO₅(100) (X1 oxyorthosilicate structure)", "family": "metal films on oxides and halides", "design": {"metal": "Cd(0001)", "substrate": "La2SiO5(100)"}, "interface": "Cd(0001) on La₂SiO₅(100) (X1 oxyorthosilicate structure)", "metal_structure": "hcp", "model": "A clean film on a clean face, at 0 K. It is strained to a common cell with at least six of its atoms to a layer, and never to a smaller one or a multiple of that, even where the two lattices match, so it usually meets the face at many different sites. The work of adhesion is the work to part them, or twice the metal's surface energy if that is less. The contact angle follows from it by the Young–Dupré equation.", "method": "r²SCAN+rVV10 with PAW at 450 eV, in the DFT code. The learned potential PET-MAD searched for the face's reconstruction and the film's placing, and DFT relaxed the lowest that it found, with the ceramic's lower half held and the film's outer layers rigid. There is no dipole correction. Each material's crystal and surface energy, and an insulator's band edges, were calculated once beforehand, and aren't among this design's timed runs.", "check_against_measurements": {"summary": "The work of adhesion was compared with published wetting, mostly read at second hand (Harding 1970, Ogino 1973, Li 1992, Gladkikh 2015, and others). Nearly all is of liquid drops, whose works were divided by 0.78, the median ratio of the liquids' measured tensions to the calculated surface energies. On 46 pairs, changes were 0.73 J/m² off, against 0.84 for predicting none, but changes of substrate alone were no better than predicting none, and Fe, Co and Ni on silica came out about 1 J/m² too low. So the least change is supported only for a change of metal. A single contact angle, fitted to all pairs, does better, at 0.60. Pairs that reacted in the laboratory were left out, though some are allowed here, such as Ti on MgO. The angle was not scored, and the height and the barrier are unchecked. Three pairs that were found later, on Y₂O₃ and BaTiO₃, were missed by 0.4 to 0.6 J/m², and leave those figures nearly as they are. Only 16 of the listed crystals were compared, so the rest are unchecked, as are films of Sb, Bi and compounds.", "properties": {"work of adhesion": {"bar": "missed, with an error in a change of 0.73 J/m² where at most 0.45 was allowed, and 73% of signs right where 80% were needed", "least_change_taken_as_resolved": "0.8 J/m²"}}, "failed": {"a work of adhesion's change between two substrates": "an error in a change of 0.68 J/m², against a bar of 0.45 and 0.60 for predicting no change"}}, "work_of_adhesion_J_per_m2": 0.74, "work_to_part_J_per_m2": 0.74, "work_to_part_before_sides_relax_J_per_m2": 1.01, "work_to_part_by_PET_MAD_J_per_m2": 0.4, "given_back_as_sides_relax_J_per_m2": {"film": 0.12, "ceramic": 0.14}, "contact_angle_degrees": 53, "metal_surface_energy_J_per_m2": 0.46, "ceramic_surface_energy_mean_of_both_faces_J_per_m2": 1.08, "first_layer_above_highest_ceramic_atom_angstrom": 2.85, "first_layer_to_nearest_ceramic_atom": {"Cd–O": {"least_angstrom": 2.32, "mean_angstrom": 3.39, "film_atoms": 14, "film_atoms_near_the_least": 4, "near_means_within_angstrom": 0.35}, "Cd–La": {"least_angstrom": 3.55, "mean_angstrom": 3.79, "film_atoms": 14, "film_atoms_near_the_least": 11, "near_means_within_angstrom": 0.35}, "Cd–Si": {"least_angstrom": 3.17, "mean_angstrom": 4.21, "film_atoms": 14, "film_atoms_near_the_least": 4, "near_means_within_angstrom": 0.35}}, "in_the_top_angstrom_of_a_cell_of_the_bare_face": "6 O, 2 La and 2 Si", "area_angstrom2": 104.9, "film_principal_strains": [0.0336, -0.0499], "angle_as_laid_between_film_shortest_in_plane_bond_and_face_shortest_repeat_degrees": 10.0, "k_mesh": [4, 2, 1], "electron_barrier_with_HSE06_edges_eV": 2.53, "ceramic_HSE06_gap_on_its_mesh_eV": 6.28, "barrier_range_over_the_middle_atoms_eV": 0.56, "barrier_definition": "The bulk's HSE06 conduction edge, lined up on the electrostatic potential at the slab's middle atoms, less the slab's r²SCAN+rVV10 Fermi level. The range is the span of those atoms' line-ups. That span is between single sites of a thin, relaxed slab, and isn't the mean's error. In 173 test designs the innermost atoms alone moved the mean by at most about 0.25 eV.", "bulk_HSE06_and_r2SCAN_edges_seconds_on_16_CPUs": 377, "crystals": ["La₂SiO₅ is indexed in P21/c, with a = 9.288 Å, b = 7.463 Å, c = 7.031 Å, β = 108.5°, as DFT relaxed it. It started from the Materials Project's entry mp-5152, which PET-MAD relaxed first."], "structure_relaxed_by_PET_MAD": {"cell_angstrom": [[-7.463, 0.0, 0.0], [0.0, -14.063, 0.0], [0.0, 0.0, 29.363]], "elements": ["O", "O", "O", "O", "La", "La", "La", "La", "O", "O", "O", "O", "Si", "Si", "Si", "Si", "O", "O", "O", "O", "O", "O", "O", "O", "O", "O", "O", "O", "La", "La", "La", "La", "La", "La", "La", "La", "O", "O", "O", "O", "O", "O", "O", "O", "O", "O", "O", "O", "Si", "Si", "Si", "Si", "O", "O", "O", "O", "La", "La", "La", "La", "O", "O", "O", "O", "Cd", "Cd", "Cd", "Cd", "Cd", "Cd", "Cd", "Cd", "Cd", "Cd", "Cd", "Cd", "Cd", "Cd", "Cd", "Cd", "Cd", "Cd", "Cd", "Cd", "Cd", "Cd", "Cd", "Cd", "Cd", "Cd", "Cd", "Cd", "Cd", "Cd", "Cd", "Cd", "Cd", "Cd", "Cd", "Cd", "Cd", "Cd", "Cd", "Cd", "Cd", "Cd", "Cd", "Cd", "Cd", "Cd", "Cd", "Cd", "Cd", "Cd", "Cd", "Cd", "Cd", "Cd", "Cd", "Cd"], "positions_angstrom": [[-2.059, -3.655, 5.5], [-2.059, -10.687, 5.5], [-1.668, -0.139, 5.501], [-1.668, -7.17, 5.501], [-4.406, -3.76, 5.561], [-4.406, -10.791, 5.561], [-6.784, -0.244, 5.561], [-6.784, -7.275, 5.561], [-4.18, -1.433, 5.518], [-4.18, -8.465, 5.518], [-7.01, -4.949, 5.517], [-7.01, -11.98, 5.517], [-0.591, -3.838, 6.141], [-0.591, -10.869, 6.141], [-3.137, -0.322, 6.142], [-3.137, -7.353, 6.142], [-4.153, -6.03, 6.192], [-4.153, -13.062, 6.192], [-7.038, -2.514, 6.192], [-7.038, -9.546, 6.192], [-0.87, -4.089, 7.774], [-0.87, -11.12, 7.774], [-2.858, -0.572, 7.774], [-2.858, -7.604, 7.774], [-6.56, -0.21, 7.823], [-6.56, -7.241, 7.823], [-4.633, -3.725, 7.822], [-4.633, -10.756, 7.822], [-4.654, -6.041, 8.697], [-4.654, -13.072, 8.697], [-6.54, -2.526, 8.697], [-6.54, -9.557, 8.697], [-0.954, -6.272, 8.97], [-0.965, -13.306, 8.986], [-2.768, -2.762, 8.979], [-2.786, -9.789, 8.993], [-2.819, -5.072, 9.838], [-2.843, -12.098, 9.856], [-0.892, -1.557, 9.848], [-0.917, -8.583, 9.832], [-4.66, -1.296, 9.91], [-4.68, -8.301, 9.904], [-6.526, -4.801, 9.896], [-6.522, -11.829, 9.902], [-0.488, -6.244, 11.496], [-0.474, -13.298, 11.483], [-3.19, -2.732, 11.497], [-3.306, -9.764, 11.515], [-4.261, -1.456, 11.514], [-4.343, -8.459, 11.526], [-6.875, -4.966, 11.512], [-6.934, -11.976, 11.502], [-0.435, -3.781, 12.003], [-0.545, -10.821, 11.954], [-3.25, -0.255, 11.98], [-3.28, -7.302, 12.013], [-0.794, -1.485, 12.165], [-0.884, -8.516, 12.148], [-2.835, -5.008, 12.156], [-2.962, -12.026, 12.18], [-5.632, -1.667, 12.34], [-5.768, -8.586, 12.282], [-5.458, -5.14, 12.273], [-5.574, -12.057, 12.366], [-5.82, -8.461, 14.656], [-3.262, -7.371, 15.222], [-8.065, -6.414, 15.325], [-6.316, -11.511, 14.554], [-3.762, -10.386, 15.536], [-8.402, -9.463, 15.588], [-7.035, -14.462, 15.636], [-4.33, -13.414, 15.579], [-9.022, -12.394, 15.496], [-7.639, -17.507, 15.396], [-5.061, -16.334, 14.529], [-2.347, -15.491, 15.504], [-5.508, -19.462, 14.584], [-3.037, -18.385, 15.66], [-6.941, -9.7, 18.284], [-4.312, -8.672, 18.059], [-9.098, -7.695, 18.182], [-7.483, -12.706, 18.236], [-4.838, -11.694, 18.256], [-2.16, -10.702, 18.267], [-8.026, -15.792, 18.333], [-5.365, -14.768, 18.247], [-2.692, -13.742, 18.275], [-8.568, -18.784, 18.19], [-5.883, -17.778, 18.025], [-3.248, -16.758, 18.299], [-6.438, -6.708, 18.111], [-3.796, -19.796, 18.299], [-5.88, -8.438, 21.078], [-3.215, -7.434, 21.078], [-8.012, -6.429, 21.078], [-6.413, -11.451, 21.078], [-3.748, -10.447, 21.078], [-8.545, -9.442, 21.078], [-6.946, -14.465, 21.078], [-4.281, -13.46, 21.078], [-9.078, -12.456, 21.078], [-7.479, -17.478, 21.078], [-4.814, -16.474, 21.078], [-2.148, -15.469, 21.078], [-5.347, -19.487, 21.078], [-2.682, -18.483, 21.078], [-6.946, -9.777, 23.863], [-4.281, -8.773, 23.863], [-9.078, -7.768, 23.863], [-7.479, -12.791, 23.863], [-4.814, -11.786, 23.863], [-2.148, -10.782, 23.863], [-8.012, -15.804, 23.863], [-5.347, -14.8, 23.863], [-2.682, -13.795, 23.863], [-8.545, -18.818, 23.863], [-5.88, -17.813, 23.863], [-3.215, -16.808, 23.863], [-6.413, -6.764, 23.863], [-3.748, -19.822, 23.863]]}, "structure_relaxed_by_DFT": {"cell_angstrom": [[-7.463, 0.0, 0.0], [0.0, -14.063, 0.0], [0.0, 0.0, 29.363]], "elements": ["O", "O", "O", "O", "La", "La", "La", "La", "O", "O", "O", "O", "Si", "Si", "Si", "Si", "O", "O", "O", "O", "O", "O", "O", "O", "O", "O", "O", "O", "La", "La", "La", "La", "La", "La", "La", "La", "O", "O", "O", "O", "O", "O", "O", "O", "O", "O", "O", "O", "Si", "Si", "Si", "Si", "O", "O", "O", "O", "La", "La", "La", "La", "O", "O", "O", "O", "Cd", "Cd", "Cd", "Cd", "Cd", "Cd", "Cd", "Cd", "Cd", "Cd", "Cd", "Cd", "Cd", "Cd", "Cd", "Cd", "Cd", "Cd", "Cd", "Cd", "Cd", "Cd", "Cd", "Cd", "Cd", "Cd", "Cd", "Cd", "Cd", "Cd", "Cd", "Cd", "Cd", "Cd", "Cd", "Cd", "Cd", "Cd", "Cd", "Cd", "Cd", "Cd", "Cd", "Cd", "Cd", "Cd", "Cd", "Cd", "Cd", "Cd", "Cd", "Cd", "Cd", "Cd", "Cd", "Cd"], "positions_angstrom": [[-2.059, -3.655, 5.5], [-2.059, -10.687, 5.5], [-1.668, -0.139, 5.501], [-1.668, -7.17, 5.501], [-4.406, -3.76, 5.561], [-4.406, -10.791, 5.561], [-6.784, -0.244, 5.561], [-6.784, -7.275, 5.561], [-4.18, -1.433, 5.518], [-4.18, -8.465, 5.518], [-7.01, -4.949, 5.517], [-7.01, -11.98, 5.517], [-0.591, -3.838, 6.141], [-0.591, -10.869, 6.141], [-3.137, -0.322, 6.142], [-3.137, -7.353, 6.142], [-4.153, -6.03, 6.192], [-4.153, -13.062, 6.192], [-7.038, -2.514, 6.192], [-7.038, -9.546, 6.192], [-0.87, -4.089, 7.774], [-0.87, -11.12, 7.774], [-2.858, -0.572, 7.774], [-2.858, -7.604, 7.774], [-6.56, -0.21, 7.823], [-6.56, -7.241, 7.823], [-4.633, -3.725, 7.822], [-4.633, -10.756, 7.822], [-4.654, -6.041, 8.697], [-4.654, -13.072, 8.697], [-6.54, -2.526, 8.697], [-6.54, -9.557, 8.697], [-0.95, -6.274, 8.969], [-0.958, -13.306, 8.991], [-2.772, -2.759, 8.977], [-2.788, -9.79, 8.994], [-2.823, -5.066, 9.834], [-2.848, -12.093, 9.854], [-0.888, -1.553, 9.848], [-0.912, -8.576, 9.831], [-4.679, -1.289, 9.916], [-4.685, -8.29, 9.911], [-6.523, -4.795, 9.902], [-6.506, -11.82, 9.91], [-0.484, -6.24, 11.505], [-0.45, -13.302, 11.486], [-3.201, -2.727, 11.496], [-3.311, -9.759, 11.517], [-4.27, -1.451, 11.519], [-4.342, -8.451, 11.532], [-6.875, -4.963, 11.518], [-6.928, -11.967, 11.511], [-0.429, -3.78, 12.024], [-0.548, -10.817, 11.953], [-3.269, -0.245, 11.986], [-3.281, -7.297, 12.029], [-0.775, -1.481, 12.17], [-0.878, -8.512, 12.151], [-2.85, -4.998, 12.15], [-2.989, -12.016, 12.184], [-5.631, -1.672, 12.362], [-5.762, -8.577, 12.301], [-5.458, -5.134, 12.282], [-5.578, -12.032, 12.395], [-5.817, -8.479, 14.649], [-3.267, -7.375, 15.31], [-8.012, -6.467, 15.456], [-6.336, -11.514, 14.589], [-3.774, -10.399, 15.532], [-8.41, -9.487, 15.573], [-7.021, -14.451, 15.576], [-4.329, -13.451, 15.521], [-9.038, -12.41, 15.522], [-7.604, -17.528, 15.4], [-5.038, -16.366, 14.549], [-2.322, -15.517, 15.545], [-5.5, -19.482, 14.584], [-2.992, -18.417, 15.642], [-6.937, -9.7, 18.255], [-4.312, -8.679, 18.088], [-9.097, -7.697, 18.161], [-7.476, -12.709, 18.229], [-4.834, -11.7, 18.192], [-2.153, -10.704, 18.209], [-8.02, -15.776, 18.257], [-5.363, -14.755, 18.212], [-2.689, -13.738, 18.22], [-8.558, -18.77, 18.184], [-5.878, -17.771, 18.022], [-3.248, -16.757, 18.278], [-6.43, -6.705, 18.18], [-3.791, -19.782, 18.261], [-5.879, -8.437, 21.008], [-3.214, -7.433, 21.008], [-8.011, -6.428, 21.008], [-6.412, -11.45, 21.008], [-3.746, -10.446, 21.008], [-8.544, -9.442, 21.008], [-6.945, -14.464, 21.008], [-4.28, -13.459, 21.008], [-9.077, -12.455, 21.008], [-7.478, -17.477, 21.008], [-4.813, -16.473, 21.008], [-2.147, -15.468, 21.008], [-5.346, -19.486, 21.008], [-2.68, -18.482, 21.008], [-6.945, -9.776, 23.794], [-4.28, -8.772, 23.794], [-9.077, -7.767, 23.794], [-7.478, -12.79, 23.794], [-4.813, -11.785, 23.794], [-2.147, -10.781, 23.794], [-8.011, -15.803, 23.794], [-5.346, -14.799, 23.794], [-2.68, -13.794, 23.794], [-8.544, -18.817, 23.794], [-5.879, -17.812, 23.794], [-3.213, -16.808, 23.794], [-6.412, -6.763, 23.794], [-3.746, -19.821, 23.794]]}, "notes_on_the_results": {"warnings": ["The ceramic's top, from which the height is taken, is at its highest O, and 0.21 Å above the bare face's. Of the atoms in its outer 1 Å, 3 of 12 O have risen by 0.12 to 0.21 Å and 4 of 12 O have sunk by 0.10 to 0.18 Å. The rest have kept their heights within 0.1 Å."]}, "run_times": ["search of a film's placings with PET-MAD (120 atoms): 129 s on 16 vCPUs (Intel Xeon).", "r²SCAN+rVV10 relaxation of a slab, 5 runs (56 to 120 atoms): 69 to 428 s each on 16 vCPUs (AMD EPYC).", "r²SCAN+rVV10 levels of a slab (120 atoms): 104 s on 16 vCPUs (AMD EPYC)."]}